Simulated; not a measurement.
{"formula": "ScTi5Ga6", "space_group": "C2/m", "property": "a calculation that gave no result", "of": {"calculation": "magnetocrystalline anisotropy", "settings": {"functional": "r2SCAN", "self-consistent": false}}, "method": {"name": "magnetocrystalline anisotropy, for the crystal as relaxed in r²SCAN", "program": "dft"}, "notes": ["The remaining notes are on the crystal's structure and ground state.", "r²SCAN can give a metal moments that are too large, or that the real one lacks, and can choose the wrong order."], "caution": "The crystal's structure or ground state is in some doubt; see the notes after the results.", "structure": {"cell": {"a": 13.853, "b": 5.666, "c": 4.885, "beta": 90.41}, "sites": [["Sc", "2a", 0, 0, 0], ["Ti", "2b", 0, 0.5, 0], ["Ti", "4i", 0.1676, 0, 0.6597], ["Ti", "4i", 0.3336, 0, 0.3336], ["Ga", "4h", 0, 0.2578, 0.5], ["Ga", "8j", 0.1694, 0.2539, 0.1651]], "relaxed_in": "r²SCAN", "starting_structure": "a calculated one from the Alexandria database"}, "ground_state": {"method": "r²SCAN", "program": "dft", "energy_above_hull_meV_per_atom": 29, "magnetic_order": "ferromagnetic", "kind_of_order_is_decided_in_this_method": false}, "notes_on_the_results": {"notes": ["The anisotropy is not settled, since the spins' response to spin–orbit coupling could not be solved.", "The remaining notes are on the crystal's structure and ground state.", "The magnetic order is undecided, since the lowest states are too close to rank with confidence."]}, "run_times": {"this_calculation": ["r²SCAN single point with force-theorem magnetic anisotropy, stopped by an error (12 atoms, 192 k-points, spin-polarised): 55 s on 16 vCPUs (AMD EPYC)."]}}